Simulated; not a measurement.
{"formula": "Mn2Ni5Ge", "space_group": "Pbam", "property": "plasma frequency and Fermi velocity", "method": {"name": "r²SCAN", "program": "The DFT code and BoltzTraP2 26.3.1", "known_error": "In our tests on 28 metals, its plasma frequencies missed the measured ones by 13% in the median and were mostly too high, most of all in the magnets Fe and FeSn, at 1.7 and 2.6 times the measured."}, "notes": ["BoltzTraP2 interpolated the bands from 3402 irreducible k-points. The sums over the Fermi surface are at 300 K, without spin–orbit coupling. The plasma frequency is Drude's, unscreened. All electrons are taken to have one mean free path λ, which isn't calculated. Correlations that make electrons heavier are left out.", "These are the figures of the magnetic order that is given, and can change much with that order.", "The remaining notes are on the crystal's structure and ground state.", "r²SCAN can give a metal moments that are too large, or that the real one lacks, and can choose the wrong order."], "structure": {"cell": {"a": 5.03, "b": 9.98, "c": 3.705}, "sites": [["Mn", "4g", 0.2057, 0.1354, 0], ["Ni", "2b", 0, 0, 0.5], ["Ni", "4g", 0.2148, 0.3833, 0], ["Ni", "4h", 0.0441, 0.7487, 0.5], ["Ge", "2d", 0, 0.5, 0.5]], "relaxed_in": "r²SCAN", "starting_structure": "a calculated one from the Alexandria database"}, "values": {"plasma_frequency_eV": 3.83, "rms_fermi_velocity_1e5_m_per_s": 4.14, "resistivity_times_mean_free_path_1e-16_ohm_m2": 17.1, "lowest_plasma_frequency_eV": 3.49, "highest_plasma_frequency_eV": 4.24, "resistivity_times_mean_free_path_along_best_axis_1e-16_ohm_m2": 12.8, "resistivity_times_mean_free_path_along_worst_axis_1e-16_ohm_m2": 21.3, "spin_polarisation_of_current_percent": 84}, "ground_state": {"method": "r²SCAN", "program": "dft", "energy_above_hull_meV_per_atom": 0, "magnetic_order": "ferromagnetic"}, "notes_on_the_results": {"notes": ["The plasma frequency is 4.24 eV along c, 3.74 along b and 3.49 along a, with a root mean square of 3.83.", "The resistivity times λ is 12.8 × 10⁻¹⁶ Ω m² along c, 20.0 along a and 21.3 along b, with a harmonic mean of 17.1.", "The mean plasma frequency is 3.67 eV for the majority spin and 1.10 eV for the minority spin, which add in squares. In these sums the two spins have 0.19 and 0.19 states per eV and atom, with root-mean-square velocities of 5.59 and 1.68 × 10⁵ m/s. With one relaxation time, the current's spin polarisation is 84%, in favour of the majority spin."]}, "run_times": {"this_property": ["r²SCAN single point with band energies, 30 runs (16 atoms, 504 k-points, spin-polarised): from 34 s to 2.1 min (both of those: bands at 160 k-points) on 16 vCPUs, summing to 34 min.", "BoltzTraP2, band interpolation and Boltzmann transport, 4 runs (16 atoms, 18 bands): from 7 s (88 irreducible k-points) to 19 s (1,300 irreducible k-points) on 4 vCPUs (AMD EPYC), summing to 47 s.", "BoltzTraP2, band interpolation and Boltzmann transport (16 atoms, 18 bands, 3,402 irreducible k-points): 73 s on 32 vCPUs (AMD EPYC).", "Together these used 9.8 vCPU-hours."]}}